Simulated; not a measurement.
{"formula": "Ce3Au3Bi4", "space_group": "I-43d", "property": "lattice thermal conductivity", "of": {"temperature_K": 300}, "method": {"name": "the phonons' Boltzmann equation with three-phonon, four-phonon and isotope scattering but none by spins, and wave-like tunnelling between branches, on forces from r²SCAN+rVV10", "program": "The DFT code, phono3py 4.13 and FourPhonon 1.3, with our own scripts for the force constants and the isotopes' scattering", "known_error": "In our test of r²SCAN near 300 K on 44 crystals that are bonded in three dimensions, it lay typically 13% above single crystals' measured values and 50% above polycrystals', and one in ten was off by a factor of 2. None of those was a metal or a magnet, or held hydrogen. Our tests used an earlier version of our scripts."}, "notes": ["The crystal is taken as perfectly ordered, and any mixing of its elements on one kind of site, as in a solid solution, would usually lower the conductivity, and greatly if their masses differ widely.", "The conductivity is a mean over directions, for the perfect lattice as it is at 0 K, whether or not that survives to this temperature.", "The strongest bonds set the cubic forces' share, which says little of a loosely held atom.", "The carriers' medians are weighted by the heat that each mode carries, and that of the free path needn't be the product of the other two. These medians follow whichever modes still carry the heat, so more scattering can raise them.", "Branches are counted from the lowest at each wavevector.", "The phonons' mesh has 343 wavevectors, and a listed mode's share of the heat is that of all its equivalent wavevectors together. The modes nearest Γ also stand for the longer waves that the mesh misses, so their shares, and those of the lowest frequencies, depend on the mesh.", "Tunnelling between branches is in the conductivity, and is left out of the shares of the heat and of the medians.", "The heat capacity and the diffusivity too are the vibrations' alone.", "Wavevectors q are in the reciprocal axes of the conventional cell.", "The vibrations are calculated without spin–orbit coupling, which can shift them with such heavy atoms.", "The remaining notes are on the crystal's structure and ground state.", "r²SCAN leaves the 4f electron of trivalent Ce at the Fermi level, which can make an insulator a metal. A partly filled 4f shell has several states in r²SCAN, and a calculation can end in one that is up to 0.1 eV per atom above the lowest.", "The ground state leaves out spin–orbit coupling, which may narrow or close its gap.", "In our tests on intermetallic compounds and pnictides of trivalent Ce, HSE06 narrowed the gap in over a third, and widened it in most others. So the gap in r²SCAN+rVV10 can be too wide as well as too narrow.", "r²SCAN+rVV10 can choose the wrong magnetic order, or give one to a crystal that really has none."], "caution": "Some of these results are doubtful; see the notes after them.", "values": {"conductivity_W_per_m_K": 1.4, "isotopically_pure_conductivity_W_per_m_K": 1.4, "conductivity_in_100_nm_grains_W_per_m_K": 0.89, "frequency_below_which_heat_is_carried_in_100_nm_grains_cm-1": {"50%": 29, "90%": 70}, "percent_of_heat_by_the_lowest_three_branches_in_100_nm_grains": 78, "lattice_thermal_diffusivity_mm2_per_s": 0.96, "isochoric_heat_capacity_MJ_per_m3_K": 1.51, "heat_carriers": {"median_free_path_nm": 55, "median_speed_km_per_s": 1.6, "median_lifetime_ps": 31, "percent_of_heat_capacity_that_carries_half_the_heat": 0.44}, "frequency_below_which_heat_is_carried_cm-1": {"50%": 22, "90%": 48}, "percent_of_heat_by_frequency_cm-1": {"0 to 20": 34, "20 to 30": 34, "30 to 40": 17, "40 to 50": 5, "50 to 60": 4, "60 to 70": 0, "70 to 80": 1, "over 80": 5}, "percent_of_heat_by_branch": {"1": 31, "2": 24, "3": 31, "4": 1, "5": 1, "6": 0, "7 to 60": 12}, "modes_that_carry_the_most_heat": [{"branch": 3, "at": "q = (1/7, 1/7, 0)", "equivalent_wavevectors": 12, "frequency_cm-1": 22, "speed_km_per_s": 3.2, "lifetime_ps": 43, "percent_of_heat": 15.8}, {"branch": 1, "at": "q = (1/7, 1/7, 0)", "equivalent_wavevectors": 12, "frequency_cm-1": 11, "speed_km_per_s": 1.6, "lifetime_ps": 130, "percent_of_heat": 13.0}, {"branch": 2, "at": "q = (1/7, 1/7, 0)", "equivalent_wavevectors": 12, "frequency_cm-1": 12, "speed_km_per_s": 1.8, "lifetime_ps": 80, "percent_of_heat": 9.5}, {"branch": 3, "at": "q = (2/7, 1/7, 1/7)", "equivalent_wavevectors": 24, "frequency_cm-1": 36, "speed_km_per_s": 2.8, "lifetime_ps": 20, "percent_of_heat": 8.4}, {"branch": 1, "at": "q = (2/7, 1/7, 1/7)", "equivalent_wavevectors": 24, "frequency_cm-1": 19, "speed_km_per_s": 1.6, "lifetime_ps": 35, "percent_of_heat": 4.8}, {"branch": 3, "at": "q = (2/7, 0, 0)", "equivalent_wavevectors": 6, "frequency_cm-1": 29, "speed_km_per_s": 3.0, "lifetime_ps": 33, "percent_of_heat": 4.5}, {"branch": 2, "at": "q = (2/7, 1/7, 1/7)", "equivalent_wavevectors": 24, "frequency_cm-1": 20, "speed_km_per_s": 1.6, "lifetime_ps": 27, "percent_of_heat": 3.8}, {"branch": 1, "at": "q = (3/7, 2/7, 1/7)", "equivalent_wavevectors": 48, "frequency_cm-1": 28, "speed_km_per_s": 1.3, "lifetime_ps": 20, "percent_of_heat": 3.2}], "heat_capacity_weighted_anharmonic_linewidth_percent_of_frequency": 1.7, "cubic_forces_at_classical_thermal_displacements_percent_of_harmonic": 20, "four_phonon_percent_of_heat_carrying_phonons_scattering": 5, "tunnelling_percent_of_conductivity": 9}, "structure": {"cell": {"a": 10.264}, "sites": [["Ce", "12a", 0.375, 0, 0.25], ["Au", "12b", 0.875, 0, 0.25], ["Bi", "16c", 0.0882, 0.0882, 0.0882]], "relaxed_in": "r²SCAN+rVV10", "starting_structure": "a calculated one from the Materials Project"}, "ground_state": {"method": "r²SCAN+rVV10", "program": "dft", "energy_above_hull_meV_per_atom": 0, "magnetic_order": "antiferromagnetic", "kind_of_order_is_decided_in_this_method": false}, "notes_on_the_results": {"notes": ["The force constants were fitted to the forces in 48 randomly displaced supercells, without the long-range forces of Born charges, which couldn't be calculated.", "The isotopes' scattering is by Tamura's formula, with each atom's density of modes from our own sum over 16,666 wavevectors, in place of phono3py's widths.", "The forces are those of the antiferromagnetic state that was calculated, at 0 K. Its spins then have less symmetry than the crystal, so the fit averages the force constants over their domains, and misses the harmonic forces by 2.1%. Heat that the spins carry is left out, and so is their scattering of phonons. That scattering would lower the lattice's part, above all where the spins are disordered. In our test at 300 K, MnF₂, MnO and MnTe, and NiO and Fe₂O₃ with a U, came out at 0.7 to 1.4 times their measured conductivities, but Cr₂O₃ at 3.4 times.", "The conductivity may not be converged, since the mesh of phonons has only 343 wavevectors.", "The conductivity would be 5% higher without four-phonon scattering, and unchanged in the relaxation-time approximation.", "Our own correction for the longest sound waves, which phono3py's mesh samples poorly, gives 18% of the conductivity.", "The grains' walls are taken to scatter every phonon. The conductivity in grains includes 0.13 W/(m K) of tunnelling, which was calculated again with the walls' scattering added to the modes' widths.", "Tunnelling isn't calculated again for the mean values without four-phonon scattering and with one isotope of each element, but is held at 0.13 W/(m K).", "By the fitted force constants, the lowest optical mode at Γ is 43 cm⁻¹, with 63% of its kinetic energy on Au, 20% on Bi and 16% on Ce; and the lowest mode of the waves that double the cell, at N, is 34 cm⁻¹, moving the atoms mostly across the wavevector, with 41% of its kinetic energy on Au, 38% on Bi and 21% on Ce. Under 40 cm⁻¹ the fit can be off by tens of cm⁻¹, and can hide a weak instability. A mode can be low because its atoms are heavy, so these shares needn't show which atom is held most loosely.", "The fitted force constants give no imaginary phonon.", "Its stability wasn't tested further by a spectrum from frozen waves.", "The remaining notes are on the crystal's structure and ground state.", "The magnetic order is undecided, since the lowest states are too close to rank with confidence.", "The gap depends on the order: in r²SCAN+rVV10 and on the same k-points, another state, with a net moment of 1.0 μB per formula unit, has a gap that is 0.05 eV narrower.", "The magnetic order is in doubt, since the runs that ranked the orders may have filled the orbitals differently."]}, "run_times": {"this_property": ["Drawing of randomly displaced supercells: 1 s on 4 vCPUs (AMD EPYC).", "r²SCAN+rVV10 single point, 41 runs (spin-polarised): from 1.9 min (60 atoms, 4 k-points) to 53 min (100 atoms, 9 k-points) on 16 vCPUs (AMD EPYC), summing to 17 h.", "r²SCAN+rVV10 single point, 12 runs (spin-polarised): from 19 min to 40 min (both of those: 100 atoms, 12 k-points) on 32 vCPUs (AMD EPYC), summing to 5.4 h.", "r²SCAN+rVV10 single point, unfinished (100 atoms, 9 k-points, spin-polarised): 5.0 h on 16 vCPUs (AMD EPYC).", "PBEsol+U single point, with its SCF unconverged (20 atoms, 3×3×3 k-mesh, spin-polarised): 10 min on 4 vCPUs (AMD EPYC).", "PBEsol+U single point, 3 runs (20 atoms, spin-polarised): from 2.2 min (80 k-points) to 4.8 min (3×3×3 k-mesh) on 16 vCPUs (AMD EPYC), summing to 10 min.", "PBEsol+U single point, 3 runs (20 atoms, 3×3×3 k-mesh, spin-polarised): from 1.7 min (light settings) to 3.3 min on 4 vCPUs (AMD EPYC), summing to 7.3 min.", "PBEsol+U search for the lowest filling of the orbitals, 2 runs (20 atoms, spin-polarised, light settings): 96 s (4 k-points) and 15 min (2×2×2 k-mesh) on 4 vCPUs (AMD EPYC).", "PBEsol+U relaxation, with its SCF unconverged (20 atoms, 32 k-points, spin-polarised, 2 steps): 6.0 min on 16 vCPUs (AMD EPYC).", "PBEsol+U relaxation (20 atoms, 32 k-points, spin-polarised, 4 steps): 15 min on 16 vCPUs (AMD EPYC).", "PBEsol+U single point with band energies, 3 runs (20 atoms, 80 k-points, spin-polarised): from 2.7 min (bands at 57 k-points) to 4.8 min (bands at 61 k-points) on 16 vCPUs (AMD EPYC), summing to 11 min.", "PBEsol+U DFPT permittivity and Born charges with their ground state, with its SCF unconverged, 2 runs (20 atoms, 80 k-points, spin-polarised): 8.8 to 15 min each on 32 vCPUs (AMD EPYC).", "phono3py and FourPhonon, phonon Boltzmann transport with three-phonon scattering and randomly sampled four-phonon processes, after a fit of force constants to given forces (20 atoms, 343 three-phonon q-points): 2.2 min on 16 vCPUs (AMD EPYC).", "Together these used 551 vCPU-hours."]}}